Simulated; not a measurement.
{"formula": "TaP", "space_group": "I4_1md", "property": "surface energy and work function", "of": {"face": "(1 0 3)", "terminations": ["Ta, with TaP at 0.63 Å beneath it as cut", "P, with TaP at 0.63 Å beneath it as cut"]}, "method": {"name": "r²SCAN on a slab", "program": "dft", "known_error": "In our r²SCAN tests, work functions were 0.2 eV too low on average and up to 0.7 (37 faces of 16 crystals), and five elements' mean surface energies within 21% of measurement; compounds' are untested."}, "notes": ["The surface stress is rough: in our test on one face of a metal, it went from 0.8 to 1.9 N/m with the mesh and the thickness.", "The cut breaks 19.9 Ta–P (2.52 to 2.53 Å) and 19.9 Ta–Ta (3.30 to 3.32 Å) bonds per nm², for the two new faces together.", "The slab's two sides differ, so its energy and stress are their means, and any pair of numbers is in the order of the terminations.", "The slab is bare and stoichiometric. A learned potential (PET-OMat) chose its cut and starting positions, from which r²SCAN relaxed it, with its middle held. A reconstruction may have been missed, and no other thickness was tried.", "The values leave out spin–orbit coupling."], "caution": "The crystal's structure or ground state is in some doubt; see the notes after the results.", "values": {"mean_surface_energy_J_per_m2": 2.51, "work_function_eV": [4.14, 4.9], "mean_tensile_surface_stress_averaged_over_directions_N_per_m": 1.5, "outer_atoms_move_out_from_slab_middle_A": [{"Ta": -0.23}, {"P": -0.01}]}, "structure": {"cell": {"a": 3.324, "c": 11.391}, "sites": [["Ta", "4a", 0, 0, 0], ["P", "4a", 0, 0, 0.4168]], "relaxed_in": "r²SCAN", "starting_structure": "a calculated one from the Materials Project", "slab": {"atoms": 24, "thickness_A": 15.0, "surface_cell": {"a": 3.32, "b": 7.75, "gamma": 102.4}}}, "ground_state": {"method": "r²SCAN", "program": "dft", "energy_above_hull_meV_per_atom": 0, "magnetic_order": "none"}, "notes_on_the_results": {"notes": ["The remaining notes are on the crystal's structure and ground state.", "The ground state's bands, in r²SCAN, touch or overlap only slightly, and that functional can close a real gap."]}, "run_times": {"this_property": ["The learned potential PET-OMat, first guess at the structure, which DFT may not use (4 atoms): 12 s on 4 vCPUs (Intel Xeon).", "The learned potential PET-OMat, screening and relaxations of candidate slabs, 4 runs (at most 112 atoms): from 31 s (1 face) to 2.5 min (12 faces) on 16 vCPUs, summing to 4.5 min.", "r²SCAN relaxation in a fixed cell, 3 runs (cell with vacuum): from 53 s (20 atoms, 66 k-points, 6 steps) to 1.9 min (40 atoms, 36 k-points, 7 steps) on 16 vCPUs (AMD EPYC), summing to 4.2 min.", "r²SCAN relaxation in a fixed cell (12 atoms, 121 k-points, cell with vacuum, 5 steps): 33 s on 4 vCPUs (Intel Xeon Platinum 8488C).", "r²SCAN single point, 4 runs: from 30 s (8 atoms, 1,701 k-points) to 2.8 min (40 atoms, 81 k-points, cell with vacuum) on 16 vCPUs (AMD EPYC), summing to 5.2 min.", "r²SCAN single point, 4 runs: from 35 s (12 atoms, 289 k-points, cell with vacuum) to 95 s (4 atoms, 3,094 k-points) on 4 vCPUs, summing to 4.0 min.", "Together these used 4.0 vCPU-hours.", "These runs were for 4 cuts of its faces together."]}}